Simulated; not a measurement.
{"material": "Ir(001) on C(0001) (graphite structure)", "family": "metal films on covalent crystals", "design": {"metal": "Ir(001)", "substrate": "graphite(0001)"}, "interface": "Ir(001) on C(0001) (graphite structure)", "metal_structure": "fcc", "model": "A clean film on a clean face, at 0 K. It is strained to a common cell with at least six of its atoms to a layer, and never to a smaller one or a multiple of that, even where the two lattices match, so it usually meets the face at many different sites. The work of adhesion is the work to part them, or twice the metal's surface energy if that is less. The contact angle follows from it by the Young–Dupré equation.", "method": "r²SCAN+rVV10 with PAW at 450 eV, in the DFT code. The learned potential PET-MAD searched for the face's reconstruction and the film's placing, and DFT relaxed the lowest that it found, with the ceramic's lower half held and the film's outer layers rigid. There is no dipole correction. The ceramic's surface energy is for a slab 50 Å thick, with four times the layers of the one under the film and all its atoms free, by r²SCAN+rVV10, with its own PAW datasets and a smooth cutoff centred on 450 eV, with a dipole correction and 0.05 eV of smearing. A slab half as thick gives the same within 1%. Each material's crystal, the ceramic's surface energy, the metal's and an insulator's band edges were calculated once beforehand, and aren't among this design's timed runs. The crystals and edges are from the DFT code, and a surface energy whose method isn't given above is from the DFT code.", "check_against_measurements": {"summary": "This method failed its check. The work of adhesion was compared with published wetting, mostly read at second hand. Nearly all is of liquid drops, whose works were divided by 0.78, the median ratio of the liquids' measured tensions to the calculated surface energies. On 27 pairs, changes were 0.65 J/m² off, where 0.45 was allowed and predicting none gives 0.61, and the values were 0.7 J/m² too high on average, perhaps because the measured faces were oxidised. Changes of metal on one crystal were 0.44 off, against 0.70, and changes of crystal 0.92, against 0.36. The angle was not scored, and the height and the barrier are unchecked. Only six of the listed crystals were compared, and no film of Sb, Bi or a compound.", "properties": {}}, "known_limit": "The work to part is the strained film's, while the metal's surface energy is the unstrained one. The contact angle, the cap on the work of adhesion and any interface energy therefore mix the two, and may be biased where the strain changes the film's area by over 5%, as it does in this cell. The size of that bias wasn't calculated.", "caution": "Some of these results are doubtful; see the notes after them.", "work_of_adhesion_J_per_m2": 0.7, "work_to_part_J_per_m2": 0.7, "work_to_part_before_sides_relax_J_per_m2": 1.19, "work_to_part_by_PET_MAD_J_per_m2": -0.11, "given_back_as_sides_relax_J_per_m2": {"film": 0.07, "ceramic": 0.42}, "contact_angle_degrees": 143, "metal_surface_energy_J_per_m2": 3.55, "ceramic_surface_energy_mean_of_both_faces_J_per_m2": 0.22, "first_layer_above_highest_ceramic_atom_angstrom": 2.15, "first_layer_to_nearest_ceramic_atom": {"Ir–C": {"least_angstrom": 2.18, "mean_angstrom": 2.53, "film_atoms": 10, "film_atoms_near_the_least": 6, "near_means_within_angstrom": 0.35}}, "in_the_top_angstrom_of_a_cell_of_the_bare_face": "2 C", "area_angstrom2": 78.3, "film_principal_strains": [0.0521, 0.0124], "angle_as_laid_between_film_shortest_in_plane_bond_and_face_shortest_repeat_degrees": 4.3, "k_mesh": [3, 3, 1], "structure_relaxed_by_PET_MAD": {"cell_angstrom": [[-8.593, -2.126, 0.0], [2.455, -8.505, 0.0], [0.0, 0.0, 30.364]], "elements": ["C", "C", "C", "C", "C", "C", "C", "C", "C", "C", "C", "C", "C", "C", "C", "C", "C", "C", "C", "C", "C", "C", "C", "C", "C", "C", "C", "C", "C", "C", "C", "C", "C", "C", "C", "C", "C", "C", "C", "C", "C", "C", "C", "C", "C", "C", "C", "C", "C", "C", "C", "C", "C", "C", "C", "C", "C", "C", "C", "C", "C", "C", "C", "C", "C", "C", "C", "C", "C", "C", "C", "C", "C", "C", "C", "C", "C", "C", "C", "C", "C", "C", "C", "C", "C", "C", "C", "C", "C", "C", "C", "C", "C", "C", "C", "C", "C", "C", "C", "C", "C", "C", "C", "C", "C", "C", "C", "C", "C", "C", "C", "C", "C", "C", "C", "C", "C", "C", "C", "C", "Ir", "Ir", "Ir", "Ir", "Ir", "Ir", "Ir", "Ir", "Ir", "Ir", "Ir", "Ir", "Ir", "Ir", "Ir", "Ir", "Ir", "Ir", "Ir", "Ir", "Ir", "Ir", "Ir", "Ir", "Ir", "Ir", "Ir", "Ir", "Ir", "Ir", "Ir", "Ir", "Ir", "Ir", "Ir", "Ir", "Ir", "Ir", "Ir", "Ir"], "positions_angstrom": [[-4.947, -8.522, 5.5], [-6.174, -6.396, 5.5], [-7.402, -4.269, 5.5], [-2.492, -8.522, 5.5], [-3.719, -6.396, 5.5], [-4.947, -4.269, 5.5], [-6.174, -2.143, 5.5], [-0.037, -8.522, 5.5], [-1.264, -6.396, 5.5], [-2.492, -4.269, 5.5], [-3.719, -2.143, 5.5], [1.191, -6.396, 5.5], [-0.037, -4.269, 5.5], [-1.264, -2.143, 5.5], [-0.037, -0.017, 5.5], [-3.719, -7.813, 5.5], [-4.947, -5.687, 5.5], [-6.174, -3.561, 5.5], [-1.264, -7.813, 5.5], [-2.492, -5.687, 5.5], [-3.719, -3.561, 5.5], [-4.947, -1.434, 5.5], [1.191, -7.813, 5.5], [-0.037, -5.687, 5.5], [-1.264, -3.561, 5.5], [-2.492, -1.434, 5.5], [-6.174, -7.813, 5.5], [-7.402, -5.687, 5.5], [-0.037, -1.434, 5.5], [-4.947, -9.939, 5.5], [-4.91, -8.505, 9.065], [-6.138, -6.378, 9.065], [-7.365, -4.252, 9.065], [-2.455, -8.505, 9.065], [-3.683, -6.378, 9.065], [-4.91, -4.252, 9.065], [-6.138, -2.126, 9.065], [0.0, -8.505, 9.065], [-1.228, -6.378, 9.065], [-2.455, -4.252, 9.065], [-3.683, -2.126, 9.065], [1.228, -6.378, 9.065], [0.0, -4.252, 9.065], [-1.228, -2.126, 9.065], [0.0, 0.0, 9.065], [-4.91, -7.087, 9.065], [-6.138, -4.961, 9.065], [-7.365, -2.835, 9.065], [-2.455, -7.087, 9.065], [-3.683, -4.961, 9.065], [-4.91, -2.835, 9.065], [-3.683, -9.213, 9.065], [0.0, -7.087, 9.065], [-1.228, -4.961, 9.065], [-2.455, -2.835, 9.065], [-1.228, -9.213, 9.065], [1.228, -4.961, 9.065], [0.0, -2.835, 9.065], [-1.228, -0.709, 9.065], [-6.138, -9.213, 9.065], [-4.879, -8.494, 12.823], [-6.107, -6.367, 12.826], [-7.334, -4.241, 12.825], [-2.424, -8.493, 12.824], [-3.652, -6.367, 12.824], [-4.879, -4.241, 12.819], [-6.107, -2.115, 12.818], [0.031, -8.493, 12.832], [-1.196, -6.367, 12.833], [-2.424, -4.241, 12.828], [-3.651, -2.115, 12.823], [1.259, -6.367, 12.835], [0.032, -4.241, 12.835], [-1.196, -2.115, 12.829], [0.031, 0.011, 12.827], [-3.652, -7.785, 12.823], [-4.879, -5.658, 12.822], [-6.106, -3.532, 12.818], [-1.196, -7.785, 12.83], [-2.424, -5.658, 12.828], [-3.651, -3.532, 12.822], [-4.879, -1.406, 12.82], [1.259, -7.785, 12.834], [0.032, -5.658, 12.837], [-1.196, -3.532, 12.831], [-2.424, -1.406, 12.828], [-6.107, -7.785, 12.828], [-7.334, -5.659, 12.83], [0.031, -1.406, 12.828], [-4.879, -9.911, 12.822], [-4.855, -8.554, 16.517], [-6.068, -6.423, 16.625], [-7.257, -4.29, 16.907], [-2.392, -8.548, 16.387], [-3.622, -6.424, 16.345], [-4.843, -4.301, 16.393], [-6.073, -2.175, 16.476], [0.031, -8.554, 16.772], [-1.182, -6.422, 16.614], [-2.386, -4.294, 16.466], [-3.613, -2.168, 16.427], [1.301, -6.418, 17.008], [0.046, -4.301, 16.922], [-1.19, -2.176, 16.831], [-8.492, -2.158, 17.034], [-4.855, -7.136, 16.45], [-6.06, -5.007, 16.598], [-7.27, -2.873, 16.767], [-2.398, -7.129, 16.398], [-3.619, -5.005, 16.348], [-4.846, -2.882, 16.386], [-3.625, -9.262, 16.423], [0.017, -7.139, 16.92], [-1.177, -5.008, 16.653], [-2.386, -2.876, 16.532], [-1.165, -9.255, 16.481], [1.31, -5.002, 16.895], [0.058, -2.883, 17.012], [-1.198, -0.764, 17.034], [-6.05, -9.251, 16.816], [-9.416, -9.435, 19.253], [-7.074, -7.97, 19.214], [-4.711, -6.491, 19.326], [-11.05, -7.107, 19.324], [-7.811, -11.782, 19.254], [-5.499, -10.32, 19.257], [-3.144, -8.82, 19.313], [-8.69, -5.628, 19.203], [-3.886, -12.664, 19.256], [-10.17, -13.277, 19.313], [-11.354, -9.042, 21.082], [-9.048, -7.525, 21.07], [-6.723, -6.073, 21.07], [-4.411, -4.556, 21.08], [-9.765, -11.355, 21.07], [-7.458, -9.866, 21.076], [-5.135, -8.413, 21.074], [-8.182, -13.69, 21.074], [-5.856, -12.243, 21.076], [-3.552, -10.745, 21.069], [-9.42, -9.456, 22.947], [-7.088, -7.968, 22.947], [-4.755, -6.48, 22.947], [-11.016, -7.118, 22.947], [-7.824, -11.795, 22.947], [-5.492, -10.307, 22.947], [-3.159, -8.819, 22.947], [-8.683, -5.629, 22.947], [-3.896, -12.646, 22.947], [-10.156, -13.284, 22.947], [-11.384, -9.031, 24.864], [-9.052, -7.543, 24.864], [-6.719, -6.054, 24.864], [-4.387, -4.566, 24.864], [-9.788, -11.37, 24.864], [-7.456, -9.882, 24.864], [-5.123, -8.393, 24.864], [-8.192, -13.709, 24.864], [-5.86, -12.22, 24.864], [-3.528, -10.732, 24.864]]}, "structure_relaxed_by_DFT": {"cell_angstrom": [[-8.593, -2.126, 0.0], [2.455, -8.505, 0.0], [0.0, 0.0, 30.364]], "elements": ["C", "C", "C", "C", "C", "C", "C", "C", "C", "C", "C", "C", "C", "C", "C", "C", "C", "C", "C", "C", "C", "C", "C", "C", "C", "C", "C", "C", "C", "C", "C", "C", "C", "C", "C", "C", "C", "C", "C", "C", "C", "C", "C", "C", "C", "C", "C", "C", "C", "C", "C", "C", "C", "C", "C", "C", "C", "C", "C", "C", "C", "C", "C", "C", "C", "C", "C", "C", "C", "C", "C", "C", "C", "C", "C", "C", "C", "C", "C", "C", "C", "C", "C", "C", "C", "C", "C", "C", "C", "C", "C", "C", "C", "C", "C", "C", "C", "C", "C", "C", "C", "C", "C", "C", "C", "C", "C", "C", "C", "C", "C", "C", "C", "C", "C", "C", "C", "C", "C", "C", "Ir", "Ir", "Ir", "Ir", "Ir", "Ir", "Ir", "Ir", "Ir", "Ir", "Ir", "Ir", "Ir", "Ir", "Ir", "Ir", "Ir", "Ir", "Ir", "Ir", "Ir", "Ir", "Ir", "Ir", "Ir", "Ir", "Ir", "Ir", "Ir", "Ir", "Ir", "Ir", "Ir", "Ir", "Ir", "Ir", "Ir", "Ir", "Ir", "Ir"], "positions_angstrom": [[-4.947, -8.522, 5.5], [-6.174, -6.396, 5.5], [-7.402, -4.269, 5.5], [-2.492, -8.522, 5.5], [-3.719, -6.396, 5.5], [-4.947, -4.269, 5.5], [-6.174, -2.143, 5.5], [-0.037, -8.522, 5.5], [-1.264, -6.396, 5.5], [-2.492, -4.269, 5.5], [-3.719, -2.143, 5.5], [1.191, -6.396, 5.5], [-0.037, -4.269, 5.5], [-1.264, -2.143, 5.5], [-0.037, -0.017, 5.5], [-3.719, -7.813, 5.5], [-4.947, -5.687, 5.5], [-6.174, -3.561, 5.5], [-1.264, -7.813, 5.5], [-2.492, -5.687, 5.5], [-3.719, -3.561, 5.5], [-4.947, -1.434, 5.5], [1.191, -7.813, 5.5], [-0.037, -5.687, 5.5], [-1.264, -3.561, 5.5], [-2.492, -1.434, 5.5], [-6.174, -7.813, 5.5], [-7.402, -5.687, 5.5], [-0.037, -1.434, 5.5], [-4.947, -9.939, 5.5], [-4.91, -8.505, 9.065], [-6.138, -6.378, 9.065], [-7.365, -4.252, 9.065], [-2.455, -8.505, 9.065], [-3.683, -6.378, 9.065], [-4.91, -4.252, 9.065], [-6.138, -2.126, 9.065], [0.0, -8.505, 9.065], [-1.228, -6.378, 9.065], [-2.455, -4.252, 9.065], [-3.683, -2.126, 9.065], [1.228, -6.378, 9.065], [0.0, -4.252, 9.065], [-1.228, -2.126, 9.065], [0.0, 0.0, 9.065], [-4.91, -7.087, 9.065], [-6.138, -4.961, 9.065], [-7.365, -2.835, 9.065], [-2.455, -7.087, 9.065], [-3.683, -4.961, 9.065], [-4.91, -2.835, 9.065], [-3.683, -9.213, 9.065], [0.0, -7.087, 9.065], [-1.228, -4.961, 9.065], [-2.455, -2.835, 9.065], [-1.228, -9.213, 9.065], [1.228, -4.961, 9.065], [0.0, -2.835, 9.065], [-1.228, -0.709, 9.065], [-6.138, -9.213, 9.065], [-4.869, -8.5, 12.451], [-6.096, -6.374, 12.469], [-7.323, -4.247, 12.485], [-2.414, -8.5, 12.432], [-3.642, -6.374, 12.43], [-4.869, -4.248, 12.435], [-6.096, -2.121, 12.442], [0.041, -8.5, 12.478], [-1.187, -6.374, 12.466], [-2.414, -4.248, 12.451], [-3.642, -2.122, 12.439], [1.269, -6.373, 12.495], [0.041, -4.247, 12.495], [-1.187, -2.122, 12.488], [0.042, 0.005, 12.491], [-3.641, -7.791, 12.431], [-4.869, -5.665, 12.441], [-6.096, -3.539, 12.453], [-1.187, -7.791, 12.456], [-2.414, -5.665, 12.444], [-3.641, -3.539, 12.434], [-4.869, -1.413, 12.43], [1.269, -7.791, 12.496], [0.041, -5.665, 12.492], [-1.187, -3.539, 12.48], [-2.414, -1.413, 12.467], [-6.096, -7.791, 12.475], [-7.324, -5.665, 12.491], [0.042, -1.413, 12.497], [-4.868, -9.917, 12.462], [-4.836, -8.551, 15.804], [-6.033, -6.42, 16.008], [-7.217, -4.282, 16.314], [-2.374, -8.547, 15.65], [-3.6, -6.422, 15.631], [-4.818, -4.297, 15.677], [-6.053, -2.17, 15.743], [0.041, -8.56, 16.119], [-1.177, -6.419, 15.981], [-2.368, -4.288, 15.772], [-3.59, -2.164, 15.676], [1.316, -6.426, 16.387], [0.061, -4.299, 16.338], [-1.17, -2.177, 16.166], [-8.472, -2.158, 16.366], [-4.831, -7.136, 15.766], [-6.023, -5.006, 15.967], [-7.237, -2.863, 16.119], [-2.379, -7.128, 15.682], [-3.598, -5.002, 15.631], [-4.823, -2.877, 15.651], [-3.607, -9.26, 15.679], [0.021, -7.142, 16.32], [-1.168, -5.004, 16.026], [-2.36, -2.873, 15.802], [-1.143, -9.254, 15.74], [1.334, -4.997, 16.329], [0.08, -2.87, 16.386], [-1.179, -0.76, 16.362], [-6.027, -9.246, 16.167], [-9.412, -9.45, 18.495], [-7.046, -7.962, 18.472], [-4.717, -6.478, 18.6], [-11.07, -7.088, 18.595], [-7.86, -11.782, 18.5], [-5.476, -10.288, 18.499], [-3.147, -8.81, 18.617], [-8.736, -5.603, 18.468], [-3.92, -12.619, 18.497], [-10.186, -13.258, 18.617], [-11.365, -9.017, 20.346], [-9.046, -7.535, 20.329], [-6.739, -6.028, 20.329], [-4.419, -4.548, 20.344], [-9.761, -11.336, 20.343], [-7.458, -9.864, 20.344], [-5.146, -8.391, 20.344], [-8.183, -13.68, 20.342], [-5.873, -12.204, 20.343], [-3.571, -10.732, 20.344], [-9.428, -9.44, 22.207], [-7.096, -7.952, 22.207], [-4.763, -6.463, 22.207], [-11.024, -7.101, 22.207], [-7.832, -11.779, 22.207], [-5.5, -10.29, 22.207], [-3.167, -8.802, 22.207], [-8.691, -5.613, 22.207], [-3.904, -12.629, 22.207], [-10.164, -13.267, 22.207], [-11.392, -9.015, 24.124], [-9.06, -7.526, 24.124], [-6.727, -6.038, 24.124], [-4.395, -4.55, 24.124], [-9.796, -11.353, 24.124], [-7.464, -9.865, 24.124], [-5.131, -8.377, 24.124], [-8.2, -13.692, 24.124], [-5.868, -12.204, 24.124], [-3.536, -10.716, 24.124]]}, "notes_on_the_results": {"warnings": ["The ceramic's top, from which the height is taken, is at its highest C, and 0.61 Å above the bare face's. Of the atoms in its outer 1 Å, 16 of 30 C have risen by 0.20 to 0.62 Å and 4 of 30 C have sunk by 0.12 to 0.14 Å. The rest have kept their heights within 0.1 Å.", "The ceramic itself would cleave for less than the work of adhesion, at 0.43 J/m².", "The film lies on a thinner slab than the surface energy is for, and wasn't tried on a thicker one.", "PET-MAD has no long-range dispersion, and widens the gaps between this crystal's layers. The lowest is held 6% too wide. DFT may have stopped before the upper ones closed, so a rise of the whole top layer isn't the film's doing, and the work to part may be a little low."]}, "run_times": ["search of a film's placings with PET-MAD (160 atoms): 149 s on 16 vCPUs (Intel Xeon).", "r²SCAN+rVV10 relaxation of a slab, 5 runs (40 to 160 atoms): 33 to 817 s each on 16 vCPUs (AMD EPYC, Intel Xeon)."]}